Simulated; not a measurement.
{"formula": "Ca2LaZn", "space_group": "P4mm", "property": "electric field gradients and quadrupole couplings", "method": {"name": "r²SCAN", "program": "dft", "known_error": "In our tests on 74 crystals, none a known magnet or with a U, 83 quadrupole couplings lay typically 10% from the measured ones, but small ones can be far off, and in four salts with nearly degenerate d orbitals Fe's Mössbauer splittings were mostly 1.6 to 3 times too large."}, "notes": ["The gradients are for atoms at rest. Vzz is the tensor's principal value of largest size. A coupling is the size of eQVzz/h, for the isotope's tabulated quadrupole moment Q (Stone, IAEA, INDC(NDS)-0833, 2021). A site's number counts its element's sites in the structure's order.", "The gradients are those of the magnetic state, whose order, uneven filling of the orbitals or slight distortion can give a site a gradient or an asymmetry that the structure's symmetry forbids. Where it makes a site's atoms differ, the largest is given. An NQR line leaves out the hyperfine field of that order, which would split it."], "caution": "Some of these results are doubtful; see the notes after them.", "values": {"sites": {"Ca1": {"Vzz_1e21_V_per_m2": 0.5, "asymmetry": 0.0, "isotope": "43Ca", "quadrupole_coupling_size_MHz": 0.498, "highest_NQR_line_MHz": 0.107}, "Ca2": {"Vzz_1e21_V_per_m2": -0.54, "asymmetry": 0.0, "isotope": "43Ca", "quadrupole_coupling_size_MHz": 0.532, "highest_NQR_line_MHz": 0.114}, "La": {"Vzz_1e21_V_per_m2": -3.55, "asymmetry": 0.0, "Vzz_axis": "along c (towards a neighbouring Ca)", "isotope": "139La", "quadrupole_coupling_size_MHz": 17.7, "highest_NQR_line_MHz": 3.79}, "Zn": {"Vzz_1e21_V_per_m2": -0.21, "asymmetry": 0.0, "isotope": "67Zn", "quadrupole_coupling_size_MHz": 0.633, "highest_NQR_line_MHz": 0.19}}}, "structure": {"cell": {"a": 3.725, "c": 9.745}, "sites": [["Ca", "1a", 0, 0, 0], ["Ca", "1b", 0.5, 0.5, 0.3156], ["La", "1a", 0, 0, 0.6323], ["Zn", "1b", 0.5, 0.5, 0.8196]], "relaxed_in": "r²SCAN", "starting_structure": "a calculated one from the Alexandria database"}, "ground_state": {"method": "r²SCAN", "program": "dft", "energy_above_hull_meV_per_atom": 31, "magnetic_order": "antiferromagnetic"}, "notes_on_the_results": {"notes": ["At Ca1, Ca2 and Zn, a coarser mesh of k-points may change the gradient by up to a quarter, or by 0.04 × 10²¹ V/m² where it is small.", "The remaining notes are on the crystal's structure and ground state.", "Another structure of this formula, one from Alexandria in space group I4/mmm, lies 25 meV per atom below the crystal.", "DFT often gives a metal weak moments that the real one lacks, so this one's may not be real."]}, "run_times": {"this_property": ["r²SCAN single point with electric field gradients, 2 runs (8 atoms, spin-polarised): 4.9 min (1,452 k-points) and 5.6 min (676 k-points) on 16 vCPUs (Intel Xeon)."]}}